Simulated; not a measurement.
{"formula": "FeCr2S4", "space_group": "Fd-3m", "property": "relaxed structure and ground state", "method": {"name": "vdW-DF-cx", "program": "VASP 6.6.1", "in_general": "The crystal is relaxed with density functional theory in VASP, a plane-wave PAW code, using vdW-DF-cx, a nonlocal van der Waals functional, with spin. DFT starts from a learned potential's guess (PET-MAD or PET-OMat) where that lies near the starting structure, and from the starting structure too where the guess goes far. A few collinear magnetic orders are tried wherever a moment survives, and the relaxation keeps the starting symmetry unless such an order lowers it. All this is at 0 K, for perfectly ordered crystals, without zero-point energy, spin–orbit coupling or a Hubbard U. VASP gives the energies, forces and stresses, and our own optimiser moves the atoms and the cell, with the stress corrected for the finite cutoff.", "caveats": ["This functional's exchange is a GGA's, which makes a magnetic insulator's gap far too narrow, or closes it. In our test rev-vdW-DF2 gave NiCl₂ 1.0 eV, where HSE06 gave 4.2.", "The ground state's runs didn't search the filling of the open d or f shell, so a state of lower energy, perhaps with a gap, may have been missed."]}, "notes": ["This functional's exchange is a GGA's, which makes a magnetic insulator's gap far too narrow, or closes it. In our test rev-vdW-DF2 gave NiCl₂ 1.0 eV, where HSE06 gave 4.2."], "values": {"volume_Å3_per_atom": 16.66, "density_g_per_cm3": 4.1, "formation_energy_eV_per_atom": -0.657, "band_gap_eV": 0.0, "magnetic_order": "ferrimagnetic", "net_spin_moment_μB_per_formula_unit": 2.01, "largest_atomic_spin_moment_μB": 2.8}, "structure": {"origin_choice": 2, "cell": {"a": 9.77}, "sites": [["Fe", "8a", 0.125, 0.125, 0.125], ["Cr", "16d", 0.5, 0.5, 0.5], ["S", "32e", 0.2572, 0.2572, 0.2572]], "relaxed_in": "vdW-DF-cx", "starting_structure": "a measured one from the Crystallography Open Database", "before_relaxation": {"space_group": "Fd-3m", "origin_choice": 2, "cell": {"a": 9.998}, "sites": [["Fe", "8a", 0.125, 0.125, 0.125], ["Cr", "16d", 0.5, 0.5, 0.5], ["S", "32e", 0.258, 0.258, 0.258]]}}, "measured": ["Measured at an unlisted temperature: a = 9.998 Å (Riedel et al., Journal of Solid State Chemistry, 1981; COD 9012149). The relaxed volume is 6.7% smaller. In the measured cell, the relaxed fractional coordinates put every atom within 0.02 Å of its measured place."], "notes_on_the_results": {"notes": ["Relaxed FeCr₂S₄: space group Fd-3m, 14 atoms in the primitive cell, 16.66 Å³ per atom, 4.10 g/cm³", "Neighbours: Fe has 4 S at 2.24 Å [FeS₄ tetrahedron]. Cr has 6 S at 2.37 Å [CrS₆ octahedron, angles 87 to 93°]. S has 1 Fe at 2.24 Å and 3 Cr at 2.37 Å. The shortest Cr–Cr distance is 3.45 Å.", "Formation energy: −0.657 eV per atom, from ferromagnetic bcc Fe (space group Im-3m), antiferromagnetic bcc Cr (space group Im-3m) and orthorhombic S₈ (space group Fddd).", "Magnetism: ferrimagnetic, with a net moment of 2.01 μB per formula unit (μ₀M = 0.201 T). Spins are parallel out to 3.45 Å, and opposed in all of the Cr–Fe pairs at 4.05 Å and in none of the Fe–Fe pairs at 4.23 Å. The moments within atomic spheres, whose radii are about 0.4 of each atom's shortest bond and so grow with it, are Fe −2.80, Cr 2.49, S −0.10 μB.", "This is the lowest state found from 18 collinear starts. On the structure relaxed from parallel spins, rougher runs with fewer k-points give the states these energies in meV per Fe or Cr atom, by the share of pairs that are opposed: this order (none of Cr–Cr at 3.49 Å and all of Cr–Fe at 4.09 Å), −162; half of Cr–Cr at 3.49 Å and 3/4 of Cr–Fe at 4.09 Å, −123; none of Cr–Cr at 3.49 Å and half of Cr–Fe at 4.09 Å, −109; parallel, 0. With each relaxed and with the full k-points, this state lies 170 meV per Fe or Cr atom below parallel spins. The list leaves out further states, from −102 up.", "The Fe ions lie on a symmetry axis with their d level partly filled. Uniform strains that split it led to no clearly lower state, but no run started from a Jahn–Teller distortion that alternates from ion to ion. So vdW-DF-cx could have missed a gap that needs such a distortion, or an order of the orbitals or charges.", "Band gap (vdW-DF-cx): none, so it is a metal. The density of states at the Fermi level, averaged over about 0.1 eV, is 0.49 per eV per atom. Its spin polarisation is 94%, in favour of the majority spin."]}, "run_times": {"this_calculation": ["VASP, vdW-DF-cx single point, 22 runs (14 atoms): from 65 s (5×5×5 k-mesh, light settings) to 7.1 min (4×4×4 k-mesh, spin-polarised, light settings) on 16 vCPUs, summing to 68 min.", "VASP, vdW-DF-cx single point (28 atoms, 64 k-points, spin-polarised, light settings): 10 min on 32 vCPUs (AMD EPYC).", "The learned potential PET-OMat, finite-difference Hessian to precondition DFT's relaxation, 3 runs (14 atoms): 10 to 11 s each on 4 vCPUs (AMD EPYC), summing to 32 s.", "VASP, vdW-DF-cx relaxation, 3 runs (14 atoms, 5×5×5 k-mesh, spin-polarised): from 5.7 min (3 steps) to 16 min (5 steps) on 16 vCPUs, summing to 28 min.", "VASP, vdW-DF-cx single point with band energies (14 atoms, 6×6×6 k-mesh, bands at 29 k-points, spin-polarised): 8.3 min on 16 vCPUs (AMD EPYC).", "Together these used 33 vCPU-hours."]}}